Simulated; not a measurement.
{"formula": "CaLaAgIn", "space_group": "F-43m", "property": "optical response and colour of a metal", "method": {"name": "r²SCAN", "program": "dft", "known_error": "In our tests on 21 metals, its reflectance near 633 nm missed the measured one by 4 percentage points in the median, but by 19 to 28 in copper, TiN and AuAl₂, and in an earlier test by 38 in VN."}, "notes": ["The spectrum is that of independent particles, without local fields or spin–orbit coupling. The free electrons' damping isn't calculated, but taken as 0.1 eV. The transitions between bands are smeared by 0.1 eV, and their lifetimes, which would smooth peaks and dips, are left out.", "A reflectance is a flat surface's at normal incidence, and the colour is that of its mirror reflection in daylight. They and ε are means over polarisations. The film is free-standing and has that mean ε, and the sunlight is AM1.5G. The sphere is far smaller than the wavelength, and a value for a range is a mean over photon energy.", "r²SCAN puts the filled d bands of Ag too high, so any transitions from them begin too low, in a true metal by some tenths of an eV. r²SCAN misplaces the f levels of La, so the transitions from or to them are unreliable.", "The lowest plasmon is taken as the first energy at which ε₁ rises through zero with an ε₂ under 2, or under 5 if that zero is sharp. The strongest peak of energy loss can lie far higher. Over 8 eV ε₁ often grazes zero, so the plasmon can be many eV wide, and another zero could have counted. Its energy hasn't been tested against measurement."], "values": {"unscreened_plasma_energy_of_free_electrons_eV": 3.93, "lowest_plasmon_eV": 10.5, "interband_onset_eV": null, "reflectance_percent": {"450 nm": 55, "550 nm": 63, "633 nm": 55, "650 nm": 55}, "permittivity_at_633_nm": {"ε1": -1.1, "ε2": 20}, "interband_ε2": {"0.5 eV": 33, "0.75 eV": 28, "1 eV": 23, "1.25 eV": 17, "1.5 eV": 15, "2 eV": 20, "3 eV": 5.1, "5 eV": 5.5}, "plasmonic_quality_−ε1/ε2_at_633_nm": 0.05, "colour_CIELAB": {"L*": 82, "a*": -8, "b*": 5, "C*": 10}, "sunlight_absorbed_by_an_opaque_piece_percent": 44, "daylight_through_a_10_nm_film_percent": 25, "absorption_of_a_small_sphere_in_water_um2_per_um3": {"400 to 700 nm": 28, "700 to 1350 nm": 7.2}, "mean_interband_ε2_from_800_to_2500_nm": 22}, "structure": {"cell": {"a": 7.678}, "sites": [["Ca", "4a", 0, 0, 0], ["La", "4b", 0.5, 0.5, 0.5], ["Ag", "4c", 0.25, 0.25, 0.25], ["In", "4d", 0.75, 0.75, 0.75]], "relaxed_in": "r²SCAN", "starting_structure": "a calculated one from the Alexandria database"}, "ground_state": {"method": "r²SCAN", "program": "dft", "energy_above_hull_meV_per_atom": 15, "magnetic_order": "none"}, "notes_on_the_results": {"notes": ["The mean ε₁ first rises through zero at 1.39 eV, but with an ε₂ of 16 that is too damped to count as a plasmon. The lowest zero that is sharp, or has little loss, is the plasmon at 10.50 eV.", "Up to 8 eV, the mean ε₂ of the transitions between bands has 5 peaks, of which the lowest in energy and the most prominent are 32 at 0.5 eV, 21 at 1.9 eV, 9.8 at 4.1 eV and 6.0 at 5.7 eV. It is already over 1 at 0.3 eV, the lowest energy that is looked at, so no onset is given. A clear window, in which it stays under 1 just above the plasmon, is looked for only where the plasmon lies under 5 eV.", "Between 0.5 and 5 eV, a small sphere of it in water absorbs with its most prominent peak at 3.04 eV, where its cross-section for each volume is 58 μm² per μm³ and ε is −1.8 + 5.0i. By 5 eV that cross-section has risen further, to 76. The sphere's plasmon needs ε₁ near −3.5 and a small ε₂."]}, "run_times": {"this_property": ["r²SCAN single point with independent-particle optics (4 atoms, 8×8×8 k-mesh, 76 bands, k·p interpolation between the k-points): 39 s on 4 vCPUs (AMD EPYC)."]}}